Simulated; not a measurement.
{"formula": "Fe3O4", "space_group": "Fd-3m", "property": "relaxed structure and ground state", "method": {"name": "AM05", "program": "VASP 6.6.1", "in_general": "The crystal is relaxed with density functional theory in VASP, a plane-wave PAW code, using AM05, a GGA functional, with spin. DFT starts from a learned potential's guess (PET-MAD or PET-OMat) where that lies near the starting structure, and from the starting structure too where the guess goes far. A few collinear magnetic orders are tried wherever a moment survives, and the relaxation keeps the starting symmetry unless such an order lowers it. All this is at 0 K, for perfectly ordered crystals, without zero-point energy, spin–orbit coupling, a Hubbard U or long-range dispersion forces. VASP gives the energies, forces and stresses, and our own optimiser moves the atoms and the cell, with the stress corrected for the finite cutoff.", "caveats": ["The ground state's runs didn't search the filling of the open d or f shell, so a state of lower energy, perhaps with a gap, may have been missed."]}, "structure": {"origin_choice": 2, "cell": {"a": 8.266}, "sites": [["Fe", "8a", 0.125, 0.125, 0.125], ["Fe", "16d", 0.5, 0.5, 0.5], ["O", "32e", 0.2544, 0.2544, 0.2544]], "relaxed_in": "AM05", "starting_structure": "a measured one from the Crystallography Open Database", "before_relaxation": {"space_group": "Fd-3m", "origin_choice": 2, "cell": {"a": 8.395}, "sites": [["Fe", "8a", 0.125, 0.125, 0.125], ["Fe", "16d", 0.5, 0.5, 0.5], ["O", "32e", 0.2546, 0.2546, 0.2546]]}}, "values": {"volume_Å3_per_atom": 10.09, "density_g_per_cm3": 5.45, "band_gap_eV": 0.0, "magnetic_order": "ferrimagnetic", "net_spin_moment_μB_per_formula_unit": 4.0, "largest_atomic_spin_moment_μB": 3.31}, "measured": ["Measured at 293 K: a = 8.395 Å (Gatta et al., Physics and Chemistry of Minerals, 2007; COD 9010939). The relaxed volume is 4.5% smaller. In the measured cell, the relaxed fractional coordinates put every atom within 0.01 Å of its measured place."], "notes_on_the_results": {"notes": ["Relaxed Fe₃O₄: space group Fd-3m, 14 atoms in the primitive cell, 10.09 Å³ per atom, 5.45 g/cm³", "Neighbours: Fe1 has 4 O at 1.85 Å [FeO₄ tetrahedron]. Fe2 has 6 O at 2.03 Å [FeO₆ octahedron]. O has 4 Fe (1 at 1.85 and 3 at 2.03 Å). The shortest Fe–Fe distance is 2.92 Å.", "Elemental O couldn't be calculated in AM05, so there is no formation energy.", "Magnetism: ferrimagnetic, with a net moment of 4.00 μB per formula unit (μ₀M = 0.660 T). Spins are parallel out to 2.92 Å, and opposed in all of the Fe1–Fe2 pairs at 3.43 Å and in none of the Fe1–Fe1 pairs at 3.58 Å. The moments within atomic spheres, whose radii are about 0.4 of each atom's shortest bond and so grow with it, are Fe1 −3.05, Fe2 3.31, O 0.08 μB.", "This is the lowest state found from 19 collinear starts. On the structure relaxed from parallel spins, rougher runs with fewer k-points give the states these energies in meV per Fe, by the share of pairs that are opposed: this order (none of Fe2–Fe2 at 2.95 Å and all of Fe1–Fe2 at 3.46 Å), −447; half of Fe2–Fe2 at 2.95 Å and 3/4 of Fe1–Fe2 at 3.46 Å, −320; half of Fe2–Fe2 at 2.95 Å and half of Fe1–Fe2 at 3.46 Å, −237; parallel, 0. With each relaxed and with the full k-points, this state lies 467 meV per Fe below parallel spins. The list leaves out further states, from −229 up.", "Band gap (AM05): none, so it is a metal. The density of states at the Fermi level, averaged over about 0.1 eV, is 0.40 per eV per atom. Its spin polarisation is 99%, in favour of the minority spin. It is a half-metal: the majority spin has a gap of 0.54 eV, with the Fermi level 0.12 eV above the gap's lower edge."]}, "run_times": {"this_calculation": ["VASP, AM05 single point, 22 runs (14 atoms): from 37 s (5×5×5 k-mesh, spin-polarised, light settings) to 2.7 min (7×7×7 k-mesh, spin-polarised) on 16 vCPUs, summing to 32 min.", "VASP, AM05 single point, 2 runs (28 atoms, 64 k-points, spin-polarised, light settings): 2.0 to 4.8 min each on 32 vCPUs (Intel Xeon).", "The learned potential PET-OMat, finite-difference Hessian to precondition DFT's relaxation, 2 runs (14 atoms): 8 to 14 s each on 4 vCPUs (AMD EPYC).", "VASP, AM05 relaxation, 2 runs (14 atoms, 5×5×5 k-mesh, spin-polarised): 8.6 min (4 steps) and 26 min (12 steps) on 16 vCPUs.", "VASP, AM05 single point with band energies (14 atoms, 7×7×7 k-mesh, bands at 49 k-points, spin-polarised): 4.2 min on 16 vCPUs (AMD EPYC).", "Together these used 23 vCPU-hours."]}}